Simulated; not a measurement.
{"formula": "K2Pm2ZrS6", "space_group": "C2/m", "property": "electric field gradients and quadrupole couplings", "method": {"name": "r²SCAN+rVV10", "program": "our DFT code", "known_error": "In our tests on 74 crystals, 83 quadrupole couplings of various elements lay typically 10% from the measured ones, and within 25% four times in five, though small ones can be far off."}, "notes": ["The gradients are for atoms at rest. Vzz is the tensor's principal value of largest size. A coupling is the size of eQVzz/h, for the isotope's tabulated quadrupole moment Q (Stone, IAEA, INDC(NDS)-0833, 2021). A site's number counts its element's sites in the structure's order.", "Any hyperfine field from the 4f moments of Pm is left out.", "The remaining notes are on the crystal's structure and ground state.", "Pm is calculated as trivalent, with its 4f electrons held in the core, so their moment and levels are left out. Its PAW file is pslibrary's, regenerated with an added f projector that was set by agreement with VASP.", "The gap in r²SCAN+rVV10 is usually too narrow, but the 4f levels that are left out, above all Pr's and Tb's, can really lie inside a wide gap, and make the real one narrower still."], "structure": {"cell": {"a": 6.953, "b": 11.9, "c": 7.742, "beta": 107.79}, "sites": [["K", "4g", 0, 0.1712, 0], ["Pm", "4h", 0, 0.334, 0.5], ["Zr", "2c", 0, 0, 0.5], ["S", "4i", 0.2386, 0, 0.3006], ["S", "8j", 0.2237, 0.1557, 0.7007]], "relaxed_in": "r²SCAN+rVV10", "starting_structure": "a calculated one from the Alexandria database"}, "values": {"sites": {"K": {"Vzz_1e21_V_per_m2": -1.57, "asymmetry": 0.16, "Vzz_axis": "at 49° to its shortest bond (to S)", "isotope": "39K", "quadrupole_coupling_size_MHz": 2.29, "highest_NQR_line_MHz": 1.15}, "Pm": {"Vzz_1e21_V_per_m2": null}, "Zr": {"Vzz_1e21_V_per_m2": -1.38, "asymmetry": 0.17, "isotope": "91Zr", "quadrupole_coupling_size_MHz": 5.85, "highest_NQR_line_MHz": 1.75}, "S1": {"Vzz_1e21_V_per_m2": 1.03, "asymmetry": 0.19, "isotope": "33S", "quadrupole_coupling_size_MHz": 1.73, "highest_NQR_line_MHz": 0.87}, "S2": {"Vzz_1e21_V_per_m2": 1.65, "asymmetry": 0.28, "isotope": "33S", "quadrupole_coupling_size_MHz": 2.77, "highest_NQR_line_MHz": 1.4}}}, "ground_state": {"method": "r²SCAN+rVV10", "program": "our DFT code", "energy_above_hull_meV_per_atom": 28, "magnetic_order_without_4f_moments": "none"}, "notes_on_the_results": {"notes": ["In 10²¹ V/m², Vzz comes out as +5.08 (asymmetry 0.08) at Pm. That isn't given as a value, since the 4f electrons are frozen as a round shell, which leaves out their own gradient."]}, "run_times": {"this_property": ["Our DFT code, r²SCAN+rVV10 single point with electric field gradients (11 atoms, 160 k-points): 12 s on 16 vCPUs (Intel Xeon)."]}}